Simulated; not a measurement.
{"formula": "CaAg5In7", "space_group": "Imm2", "property": "Bader charges", "method": {"name": "r²SCAN, with Bader's analysis of the density", "program": "our DFT code", "known_error": "In our tests on over 100 crystals, our DFT code's and VASP's mean charges of an element differed by 0.01 e in the median, and by about 0.3 e at most, in perchlorates, where our DFT code's match a calculation with all the electrons."}, "notes": ["Sites are numbered by element in the order of the structure's list, and are given only where an element's atoms differ by 0.05 e or more.", "A Bader charge is not an oxidation state: in a salt it's usually smaller, and in an alloy it also counts how the atoms share the space.", "Our own script averages the atoms' charges, and gives any maximum of the density on a bond between two like atoms of a non-metal or metalloid to those atoms.", "Electrons between the atoms, as in an electride, count as an atom's unless the density has a maximum there."], "values": {"mean_charges_e": {"Ca": 1.38, "Ag": -0.34, "In": 0.04}, "charges_of_unlike_sites_e": {"In1": -0.02, "In2": 0.07, "In3": 0.01, "In4": 0.05, "In5": 0.07}, "mean_basin_volumes_Å3": {"Ca": 16.0, "Ag": 20.5, "In": 23.6}}, "structure": {"cell": {"a": 5.849, "b": 9.913, "c": 9.801}, "sites": [["Ca", "2a", 0, 0, 0], ["Ag", "2b", 0, 0.5, 0.2741], ["Ag", "8e", 0.2482, 0.2492, 0.7485], ["In", "2a", 0, 0, 0.3503], ["In", "2a", 0, 0, 0.6554], ["In", "2b", 0, 0.5, 0.729], ["In", "4d", 0, 0.301, 0.4928], ["In", "4d", 0, 0.3436, 0.0075]], "relaxed_in": "r²SCAN", "starting_structure": "a calculated one from the Alexandria database"}, "ground_state": {"method": "r²SCAN", "program": "our DFT code", "energy_above_hull_meV_per_atom": 20, "magnetic_order": "none"}, "run_times": {"this_property": ["Our DFT code, r²SCAN single point with Bader charges (13 atoms, 320 k-points): 22 s on 16 vCPUs (AMD EPYC)."]}}